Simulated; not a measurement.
{"conductor": "Ru (hcp)", "boundary": "(40-45)[1-210] symmetric tilt boundary", "disorientation_deg": 69, "series": ["The resistance of grain boundaries in Ru (hcp): symmetric tilt about [1-210]", "The resistance of the (40-45)[1-210] symmetric tilt boundary in hcp conductors"], "method": "Landauer transmission at zero bias between two semi-infinite perfect crystals, from plane-wave PAW DFT in our DFT code, in r²SCAN, PBEsol and LAK (the meta-GGA of Lebeda, Aschebrock and Kümmel), all on one structure. The junction's potential comes from a slab of 222 atoms, with about 15 Å or more of each crystal, k-points that span 38 Å or more, a Gaussian smearing of 0.1 eV and no search for lower electronic states. Each crystal's potential comes from a bulk run of its own. The plane waves fade out smoothly around 450 eV in r²SCAN, 360 eV in PBEsol and 570 eV in LAK. The conductance per area, G, is averaged over the electrons' energies at 300 K, with the atoms at rest, and is summed over 383 inequivalent k-points in r²SCAN, which the program refined. With G₁ and G₂ the perfect crystals' ballistic conductances, the specific resistance is 1/G − (1/G₁ + 1/G₂)/2, a formula that takes the arriving electrons' directions to be randomised. 1 fΩ m² is 10⁻¹⁵ Ω m². In r²SCAN, PBEsol and LAK we left out the program's second self-consistent run, at 300 K and on refined k-points.", "structure_found_by": "The clean boundary is flat, ordered and at 0 K. 4,255 trials on interatomic potentials, ranked by the learned potential PET-MAD, proposed its forms. r²SCAN relaxed the best in a periodic bicrystal, whose boundaries are about 18 Å apart, and this is the lowest that ended soundly, or the simplest that ties with it. It was then set between two perfect crystals at r²SCAN's lattice, which were held at the offset of that bicrystal's grains, and r²SCAN relaxed the 24 Å between them again, in a slab with about 7 Å or more of each.", "tests": "On 15 ordered grain boundaries in 11 conductors, 25 Å of each crystal in the slab changed the resistance by at most 0.5%. Relaxing a region about 10 Å thicker around each of those boundaries changed its resistance by at most 2%. As a second code, SIESTA with TBtrans repeated 200 of our smaller ordered boundaries in PBEsol, on the same structures and by the same formula. Of those, 95 had a guest, and 183 were drawn at random. It gave no result on 2 more. Our DFT code's whole resistance differed from SIESTA's by a median 1.3%, and by at most 20%.", "lab_check": "This method missed its lab check. As a share of what measured polycrystals show for each boundary crossed, which is itself uncertain by up to twofold, the median resistance of clean coincidence boundaries was about 90% in Al, 20% in Cu and 20% in Ni. Against less certain measurements it was about 50% in Au and 80% in Mo. Aluminium's coherent twin resisted 9 times as much as in its one measurement, in each of two programs. Earlier studies by this method missed too, as real boundaries in bulk metals resisted more than the calculated ones.", "results": {"r²SCAN": {"specific_resistance_fOhm_m2": 0.574, "conductance_per_fOhm_m2": 0.853, "perfect_crystal's_ballistic_conductance_per_fOhm_m2": 1.67, "percent_of_channels_reflected": 49.0, "program's_estimate_of_the_k_sum's_error_in_the_conductance_percent": 0.9}, "PBEsol": {"specific_resistance_fOhm_m2": 0.575, "conductance_per_fOhm_m2": 0.8495, "perfect_crystal's_ballistic_conductance_per_fOhm_m2": 1.66, "percent_of_channels_reflected": 48.9, "program's_estimate_of_the_k_sum's_error_in_the_conductance_percent": 0.9}, "LAK": {"specific_resistance_fOhm_m2": 0.579, "conductance_per_fOhm_m2": 0.8508, "perfect_crystal's_ballistic_conductance_per_fOhm_m2": 1.68, "percent_of_channels_reflected": 49.3, "program's_estimate_of_the_k_sum's_error_in_the_conductance_percent": 0.9}}, "range_across_methods_as_percent_of_their_mean": 0.9, "resistivity_that_one_such_boundary_across_a_line_every_10_nm_would_add_uOhm_cm": {"r²SCAN": 5.74, "PBEsol": 5.75, "LAK": 5.79}, "copper_calculated_likewise": {"boundary": "Σ5 (210)[001] symmetric tilt boundary", "specific_resistance_fOhm_m2": {"r²SCAN": 0.142, "PBEsol": 0.14, "LAK": 0.146}, "this_boundary's_over_that": {"r²SCAN": 4.0, "PBEsol": 4.1, "LAK": 4.0}}, "the_boundary": {"about": "In r²SCAN, for the clean boundary in the periodic bicrystal. A bond joins atoms within 3.24 Å. An atom is disturbed if its neighbours lie, as a root mean square, over a tenth of the shortest bond from their places in either grain.", "lattice_constants_A": [2.704, 2.704, 4.262], "energy_J_m2": 1.774, "excess_volume_A3_per_A2": 0.24, "repeat's_area_A2": 55.9, "the_boundary's_plane_is": "no mirror or glide plane", "disturbed_atoms_per_nm2": 28.6, "net_bonds_missing_per_nm2": 14.3, "shortest_distances_A": {"bicrystal": {"Ru–Ru": 2.33}, "bulk": {"Ru–Ru": 2.64}}}, "its_electrons": {"method": "r²SCAN", "percent_reflected_at_0.15_eV_below_the_Fermi_level_at_it_and_0.15_eV_above": [49, 49, 49], "least_and_most_Bader_charge_e": {"between_the_crystals": {"Ru": [-0.03, 0.04]}, "in_the_lower_crystal": {"Ru": 0.0}}}, "structure": {"repeat_in_the_plane_A": [[2.7041, 0.0, 0.0], [-1.3521, 20.6829, 0.0]], "lower_crystal": {"fills_the_heights_below_A": 5.679, "vectors_A": [[-2.7041, 0.0, 0.0], [-1.352, -20.6829, 0.0], [-1.352, -4.8393, 0.4826]], "atoms_A": [["Ru", -0.676, 13.234, 6.925], ["Ru", 0.676, 11.919, 8.775]]}, "atoms_between_A": [["Ru", -0.676, 20.265, 5.867], ["Ru", 0.676, 2.225, 5.955], ["Ru", 0.676, 15.429, 6.37], ["Ru", 0.676, 18.066, 6.439], ["Ru", -0.676, 10.599, 6.856], ["Ru", -0.676, 13.233, 6.936], ["Ru", 0.676, 5.764, 7.321], ["Ru", 0.676, 8.404, 7.41], ["Ru", 2.028, 0.902, 7.793], ["Ru", 2.028, 3.555, 7.871], ["Ru", -0.676, 16.748, 8.303], ["Ru", -0.676, 19.385, 8.358], ["Ru", 0.676, 11.925, 8.797], ["Ru", 0.676, 14.559, 8.876], ["Ru", 2.028, 7.096, 9.259], ["Ru", 2.028, 9.722, 9.357], ["Ru", 0.676, 2.221, 9.703], ["Ru", 0.676, 4.895, 9.792], ["Ru", 0.676, 18.085, 10.218], ["Ru", 2.028, 0.016, 10.279], ["Ru", -0.676, 13.248, 10.736], ["Ru", -0.676, 15.904, 10.814], ["Ru", 0.676, 8.414, 11.218], ["Ru", 0.676, 11.043, 11.307], ["Ru", 2.028, 3.553, 11.594], ["Ru", 2.028, 6.201, 11.729], ["Ru", -0.676, 19.397, 12.152], ["Ru", 0.676, 1.349, 12.171], ["Ru", 0.676, 14.592, 12.663], ["Ru", 0.676, 17.252, 12.742], ["Ru", 2.028, 9.73, 13.167], ["Ru", -0.676, 12.35, 13.251], ["Ru", 0.676, 4.882, 13.545], ["Ru", 0.676, 7.537, 13.728], ["Ru", 2.028, 2.701, 14.013], ["Ru", 2.028, -0.012, 14.068], ["Ru", -0.676, 15.981, 14.551], ["Ru", -0.676, 18.563, 14.898], ["Ru", 0.676, 13.763, 15.085], ["Ru", 0.676, 11.057, 15.15], ["Ru", 2.028, 6.097, 15.503], ["Ru", 2.028, 8.762, 15.657], ["Ru", 0.676, 1.379, 15.713], ["Ru", 0.676, 3.921, 16.048], ["Ru", 0.676, 20.0, 16.823], ["Ru", -0.676, 15.119, 16.897], ["Ru", 0.676, 17.367, 16.927], ["Ru", -0.676, 12.498, 16.957], ["Ru", 0.676, 7.246, 17.46], ["Ru", 2.028, 5.096, 17.933], ["Ru", 0.676, 1.753, 18.009], ["Ru", 2.028, 9.284, 18.292], ["Ru", 0.676, 13.991, 18.779], ["Ru", -0.676, 18.807, 18.853], ["Ru", 0.676, 11.42, 18.907], ["Ru", -0.676, 16.224, 19.208], ["Ru", 2.028, 0.304, 19.578], ["Ru", 2.028, 3.101, 19.663], ["Ru", 0.676, 7.975, 20.061], ["Ru", 0.676, 5.306, 20.201], ["Ru", -0.676, 12.701, 20.707], ["Ru", 2.028, 10.076, 20.8], ["Ru", 0.676, 17.579, 21.01], ["Ru", 0.676, 14.942, 21.178], ["Ru", 0.676, 1.74, 21.501], ["Ru", -0.676, 19.764, 21.57], ["Ru", 2.028, 6.588, 22.053], ["Ru", 2.028, 3.94, 22.107], ["Ru", 0.676, 11.412, 22.616], ["Ru", 0.676, 8.767, 22.673], ["Ru", -0.676, 16.278, 22.991], ["Ru", -0.676, 13.627, 23.143], ["Ru", 2.028, 0.394, 23.438], ["Ru", 0.676, 18.468, 23.528], ["Ru", 0.676, 5.256, 23.978], ["Ru", 0.676, 2.597, 24.023], ["Ru", 2.028, 10.076, 24.511], ["Ru", 2.028, 7.431, 24.57], ["Ru", 0.676, 14.952, 24.957], ["Ru", 0.676, 12.299, 25.07], ["Ru", -0.676, 19.77, 25.396], ["Ru", -0.676, 17.141, 25.482], ["Ru", 2.028, 3.911, 25.893], ["Ru", 2.028, 1.28, 25.96], ["Ru", 0.676, 8.753, 26.419], ["Ru", 0.676, 6.109, 26.486], ["Ru", -0.676, 13.615, 26.89], ["Ru", -0.676, 10.958, 26.977], ["Ru", 0.676, 18.453, 27.347], ["Ru", 0.676, 15.821, 27.434], ["Ru", 0.676, 2.588, 27.829], ["Ru", -0.676, 20.643, 27.905], ["Ru", 2.028, 7.428, 28.331], ["Ru", 2.028, 4.786, 28.398], ["Ru", 0.676, 12.286, 28.814], ["Ru", 0.676, 9.636, 28.896], ["Ru", -0.676, 17.121, 29.281], ["Ru", -0.676, 14.485, 29.371]], "upper_crystal": {"fills_the_heights_above_A": 29.569, "vectors_A": [[2.7041, 0.0, 0.0], [1.352, 20.6829, 0.0], [1.352, 4.8393, 0.4826]], "atoms_A": [["Ru", 2.028, 7.449, 24.542], ["Ru", 0.676, 8.764, 26.392]]}}, "run_times": ["r²SCAN relaxation between two leads, in our DFT code (158 atoms): 27 s on one H100.", "r²SCAN transmission in our DFT code (222 atoms): 293 s on one H100.", "PBEsol transmission in our DFT code (222 atoms): 358 s on one H100.", "LAK transmission in our DFT code (222 atoms): 375 s on one H100."]}